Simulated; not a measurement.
{"formula": "Sb2AsS2", "space_group": "C2/m", "property": "Seebeck coefficient against doping and temperature", "of": {"carriers": "holes"}, "method": {"name": "Boltzmann equation at a constant relaxation time, on r²SCAN's bands with spin–orbit coupling and without rVV10", "program": "The DFT code and BoltzTraP2 26.3.1", "known_error": "In our tests on 18 doped crystals with gaps under 1 eV in r²SCAN, it missed 76 measured coefficients by 24 μV/K in the median, and nine in ten by under 100. Our checks add no k-points between the lines that a note describes, so a value can occasionally be off by several times what they show, above all where many bands cross near an edge, as in a supercell."}, "notes": ["The undoped values hang on the gap, and the coefficient above all on the assumption that electrons and holes have the same relaxation time. At 300 K they hold only for a perfect crystal, since a real one's defects can outnumber so few carriers.", "Each mass is that of one parabolic band with as many holes and the same conductivity or Seebeck coefficient. Those are of the holes alone, and count the undoped crystal's own among them.", "The values without an axis are for grains of all orientations side by side. In so low a symmetry the axes are the conductivity's principal ones, which are found anew at each doping and temperature.", "While one sign of carrier conducts, the coefficient depends on how the relaxation time changes with energy, and not on its length. The second set of values has scattering in proportion to the density of states, which in doped crystals missed measurements by more, nearly always falling short, and sometimes had the wrong sign.", "The highest power factor is sought among the dopings of 10¹⁷ to 10²¹ per cm³ that give the coefficient the carriers' own sign, and leave the Fermi level within 0.5 eV of the gap.", "Doping only moves the Fermi level in the static crystal's bands, which is crude at 10²¹ per cm³. Phonon drag and polarons are left out, and whether the crystal can be so doped or so heated isn't calculated."], "caution": "Some of these results are doubtful; see the notes after them.", "values": {"net_doping_per_cm3": [1e+18, 1e+19, 1e+20, 1e+21], "seebeck_coefficient_microvolt_per_K": {"300 K": [374, 185, 57, null], "600 K": [127, 264, 113, null], "900 K": [-68, 162, 160, 63]}, "seebeck_coefficient_with_scattering_by_density_of_states_microvolt_per_K": {"300 K": [331, 144, 19, null], "600 K": [128, 208, 49, null], "900 K": [-27, 130, 81, -9]}, "seebeck_coefficient_by_axis_microvolt_per_K": {"best conducting": {"300 K": [365, 176, 51, null], "600 K": [-30, 254, 104, null], "900 K": [-208, 66, 149, 93]}, "second": {"300 K": [384, 194, 57, null], "600 K": [323, 263, 108, null], "900 K": [236, 239, 146, 35]}, "third": {"300 K": [386, 197, 69, null], "600 K": [280, 291, 137, null], "900 K": [120, 275, 197, 51]}}, "conductivity_over_relaxation_time_1e18_per_ohm_m_s": {"300 K": [0.077, 0.76, 6.3, null], "600 K": [0.14, 0.69, 5.8, null], "900 K": [0.71, 0.87, 5.3, 29]}, "conductivity_over_relaxation_time_by_axis_1e18_per_ohm_m_s": {"best conducting": {"300 K": [0.12, 1.2, 8.4, null], "600 K": [0.23, 0.99, 7.7, null], "900 K": [1.4, 1.3, 6.8, 36]}, "second": {"300 K": [0.068, 0.7, 6.3, null], "600 K": [0.13, 0.67, 5.7, null], "900 K": [0.43, 0.8, 5.0, 32]}, "third": {"300 K": [0.04, 0.41, 4.2, null], "600 K": [0.07, 0.42, 4.1, null], "900 K": [0.33, 0.53, 4.0, 20]}}, "undoped_seebeck_coefficient_microvolt_per_K": {"300 K": -194, "600 K": -118, "900 K": -101}, "undoped_seebeck_coefficient_with_scattering_by_density_of_states_microvolt_per_K": {"300 K": -161, "600 K": -75, "900 K": -52}, "undoped_seebeck_coefficient_by_axis_microvolt_per_K": {"best conducting": {"300 K": -446, "600 K": -280, "900 K": -232}, "second": {"300 K": 463, "600 K": 297, "900 K": 223}, "third": {"300 K": 66, "600 K": 78, "900 K": 85}}, "undoped_conductivity_over_relaxation_time_1e18_per_ohm_m_s": {"300 K": 0.0019, "600 K": 0.14, "900 K": 0.72}, "undoped_conductivity_over_relaxation_time_by_axis_1e18_per_ohm_m_s": {"best conducting": {"300 K": 0.0037, "600 K": 0.27, "900 K": 1.4}, "second": {"300 K": 0.0012, "600 K": 0.081, "900 K": 0.4}, "third": {"300 K": 0.00068, "600 K": 0.054, "900 K": 0.32}}, "undoped_carriers_of_each_sign_per_cm3": {"300 K": 9100000000000000.0, "600 K": 7.5e+17, "900 K": 4.7e+18}, "fermi_level_below_the_valence_band_top_eV": {"300 K": [-0.05, 0.02, 0.18, null], "600 K": [-0.14, -0.03, 0.15, null], "900 K": [-0.16, -0.09, 0.12, 0.48]}, "conductivity_mass_in_electron_masses": {"300 K": [0.37, 0.37, 0.45, null], "600 K": [0.41, 0.41, 0.48, null], "900 K": [0.47, 0.47, 0.54, 0.96]}, "seebeck_mass_in_electron_masses": {"300 K": [0.4, 0.39, 0.41, null], "600 K": [0.41, 0.41, 0.45, null], "900 K": [0.45, 0.45, 0.49, 0.71]}, "highest_power_factor_over_relaxation_time_1e10_W_per_m_K2_s": {"300 K": 2.7, "600 K": 7.5, "900 K": 14}, "doping_at_that_power_factor_per_cm3": {"300 K": 2e+19, "600 K": 8e+19, "900 K": 2e+20}, "seebeck_coefficient_at_that_power_factor_microvolt_per_K": {"300 K": 144, "600 K": 123, "900 K": 115}, "gap_of_these_bands_eV": 0.34}, "structure": {"cell": {"a": 10.886, "b": 3.95, "c": 12.747, "beta": 116.44}, "sites": [["Sb", "4i", 0.0499, 0, 0.3301], ["Sb", "4i", 0.1909, 0, 0.1011], ["As", "4i", 0.3949, 0, 0.5117], ["S", "4i", 0.2037, 0, 0.7369], ["S", "4i", 0.3996, 0, 0.0747]], "relaxed_in": "r²SCAN+rVV10", "starting_structure": "a measured one from the Crystallography Open Database"}, "ground_state": {"method": "r²SCAN+rVV10", "program": "dft", "energy_above_hull_meV_per_atom": 0, "magnetic_order": "none"}, "notes_on_the_results": {"notes": ["The undoped crystal's own electrons and holes change the coefficient by 10 μV/K or more up to 10¹⁸ per cm³ at 600 K and up to 10¹⁹ at 900 K, and the second set's often at heavier doping and lower temperature too. Those values, of which some even have their sign reversed, hang on the gap, and on giving electrons and holes the same relaxation time. r²SCAN usually makes a gap too narrow. HSE06 gives these bands a gap of 0.59 eV.", "The bands have a gap of 0.34 eV, against a gap of 0.37 eV without spin–orbit coupling.", "Within 0.3 eV of their top, the valence bands have maxima at the zone-boundary point k = (1, 0, −1) (one valley). Here k is in the reciprocal axes of the conventional cell. Valleys with a barrier of under 15 meV between them count as one. Where two bands cross, the interpolation can make the crossing look like a valley.", "The sums count the calculated bands' states within 1.2 eV of the band edges, with BoltzTraP2's limit on the Fermi function's argument (fd._FD_XMAX) set to 60. For the second set, our script finds the mean squared velocity at each energy in bins of 0.005 meV, on up to eight randomly shifted k-meshes.", "BoltzTraP2 interpolated the bands from 987 k-points that symmetry leaves distinct, and misses further points near the edges by about 1 meV. The crystal's lattice planes lie up to 11.4 Å apart, so each k-point near a band edge was put on a line of 12 across the zone, at right angles to those planes. As a check, the sums were repeated with lines of half as many, and with a Fourier series that is smoother from one line to the next, each time with other random shifts. That changes the given tables of Seebeck coefficients and conductivities by 3% or less, with a coefficient's size taken as at least 86 μV/K and at most 500.", "A null Seebeck coefficient at one doping is where the Fermi level would lie over 0.5 eV beyond the gap, which wasn't calculated.", "The remaining notes are on the crystal's structure and ground state.", "In r²SCAN+rVV10, a gap as narrow as this crystal's is often half the real one, or less."]}, "run_times": {"this_property": ["r²SCAN single point, 2 runs (10 atoms): 4 s (36 k-points) and 11 s (180 k-points) on 4 vCPUs (AMD EPYC).", "r²SCAN single point with band energies (10 atoms, 120 k-points, bands at 169 k-points): 8 s on 16 vCPUs (AMD EPYC).", "r²SCAN single point with band energies, 3 runs (10 atoms, 120 k-points): from 10 s (bands at 10 k-points) to 12 s (bands at 20 k-points) on 4 vCPUs (AMD EPYC), summing to 32 s.", "r²SCAN+SOC single point with band energies, 7 runs (10 atoms, 108 k-points): from 57 s (bands at 53 k-points) to 6.2 min (bands at 178 k-points) on 16 vCPUs, summing to 19 min.", "BoltzTraP2, band interpolation and Boltzmann transport, 3 runs (10 atoms, 7 bands): from 37 s to 65 s (both of those: 987 irreducible k-points) on 4 vCPUs (AMD EPYC), summing to 2.7 min.", "BoltzTraP2, band interpolation and search for valleys (10 atoms, 7 bands, 457 irreducible k-points): 16 s on 4 vCPUs (AMD EPYC).", "Together these used 5.5 vCPU-hours."]}}